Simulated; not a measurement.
{"formula": "Dy2GeTaN5", "space_group": "Cmc2_1", "property": "refractive index and optical absorption", "method": {"name": "r²SCAN by independent particles, moved to HSE06's gap, without excitons, local fields, phonons or spin–orbit coupling", "program": "our DFT code", "known_error": "We have no test with 4f electrons held in the core, and in our tests on 54 other crystals with direct gaps over 1.2 eV, it missed the refractive index measured below the gap by 3% on average."}, "notes": ["The 4f electrons of Dy are held in the core, so every transition from or to them is missing, and the real crystal can absorb light below these onsets.", "The onsets share the error of HSE06's gap. In our tests on six semiconductors with 4f electrons in the core, HSE06's gap was narrower than the measured one, mostly an edge of absorption, by 0.35 eV on average and by up to 0.6.", "Coordinates of k are in the reciprocal axes of the conventional cell.", "The remaining notes are on the crystal's structure and ground state.", "Dy is calculated as trivalent, with its 4f electrons held in the core, so their moment and levels are left out. Its PAW file is pslibrary's, regenerated with an added f projector that was set by agreement with VASP.", "The ground state's values with spin–orbit coupling are our DFT code's without it, plus the changes that VASP finds in r²SCAN, since our DFT code can't add it with our PAW files that hold 4f electrons in the core."], "caution": "Some of these results are doubtful; see the notes after them.", "values": {"refractive_index_at_long_wavelengths": 2.83, "electronic_permittivity": 8.03, "refractive_index_at_589_nm": 3.06, "refractive_index_at_589_nm_by_polarisation": {"along a": 3.19, "along b": 3.04, "along c": 2.95}, "birefringence_at_long_wavelengths": 0.266, "birefringence_at_589_nm": 0.234, "abbe_number": null, "onset_of_direct_absorption_at_1_per_μm_eV": 1.62, "onset_above_band_gap_eV": 0.52, "onset_of_direct_absorption_at_10_per_μm_eV": 2.71, "direct_absorption_at_589_nm_per_μm": 4.8, "efficiency_of_an_ideal_solar_cell_0.5_μm_thick_by_direct_absorption_percent": 19.9}, "structure": {"cell": {"a": 3.156, "b": 13.593, "c": 10.084}, "sites": [["Dy", "4a", 0, 0.1173, 0], ["Dy", "4a", 0, 0.1299, 0.4303], ["Ge", "4a", 0, 0.492, 0.2379], ["Ta", "4a", 0, 0.2242, 0.7066], ["N", "4a", 0, 0.0578, 0.6652], ["N", "4a", 0, 0.2858, 0.0687], ["N", "4a", 0, 0.2971, 0.3422], ["N", "4a", 0, 0.3699, 0.7023], ["N", "4a", 0, 0.4999, 0.4206]], "relaxed_in": "r²SCAN", "starting_structure": "a calculated one from the Alexandria database"}, "ground_state": {"method": "r²SCAN", "program": "our DFT code", "energy_above_hull_meV_per_atom": 0, "magnetic_order_without_4f_moments": "none"}, "notes_on_the_results": {"notes": ["Every transition is moved up by 0.52 eV, which makes the least direct gap 1.40 eV, as in HSE06. The band gap in HSE06 is 1.09 eV, and without phonons nothing is absorbed between the two.", "The transition across r²SCAN's least direct gap, at a point near k = (0, 0.55, 0), is weak: its Kane energy 2|p|²/m is 0.01 eV, as a mean over polarisations (0.00 along a, 0.00 along b and 0.03 along c). The first transition at that point whose mean Kane energy is 1 eV or more lies 1.30 eV higher.", "Some polarisation reaches 1 per μm at 1.59 eV, and at 1.77 eV all of them do, a spread of 0.18 eV. By axis, it is first reached at 1.62 eV along a, 1.77 eV along b and 1.59 eV along c.", "Up to 8 eV, the mean ε₂, smoothed by 0.1 eV, has a peak of 7.1 at 4.8 eV.", "Light of 589 nm lies above the direct gap, so the index there is the real part of a complex one, which we haven't tested and which can change fast with the wavelength. The mean index rises by 0.0633 from 656 to 486 nm, for an Abbe number of 32.6, which doesn't count, since the crystal absorbs at or near those wavelengths.", "Sunlight (AM1.5G) offers 44.3 mA/cm² above the band gap of 1.09 eV, of which a film 500 nm thick on a mirror, with no reflection at its front, absorbs 27.3 by direct transitions. With only the radiative loss of a perfect absorber with that gap, a film's efficiency would be 19.9%. With so indirect a gap a real film also absorbs with a phonon's help, as silicon does, and could be far more efficient.", "The remaining notes are on the crystal's structure and ground state.", "At its size, the gap in r²SCAN is typically 20 to 40% too narrow, by our tests, and can be under half the real one."]}, "run_times": {"this_property": ["Our DFT code, HSE06 single point with band energies (18 atoms, 80 k-points, bands at 1 k-point): 4.2 min on 16 vCPUs (Intel Xeon).", "Our DFT code, r²SCAN single point with independent-particle optics (18 atoms, 180 k-points, 90-point k-mesh for the optics, 154 bands, k·p interpolation between the k-points): 2.5 min on 4 vCPUs (Intel Xeon).", "Our DFT code, r²SCAN single point with independent-particle optics (18 atoms, 180 k-points, 1 k-point for the optics, 53 empty bands): 1.7 min on 4 vCPUs (Intel Xeon).", "Together these used 84 vCPU-minutes."]}}